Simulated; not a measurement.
{"formula": "La3Ag2Zn", "space_group": "P4/mmm", "property": "optical response and colour of a metal", "method": {"name": "r²SCAN", "program": "dft", "known_error": "In our tests on 21 metals, its reflectance near 633 nm missed the measured one by 4 percentage points in the median, but by 19 to 28 in copper, TiN and AuAl₂, and in an earlier test by 38 in VN."}, "notes": ["The spectrum is that of independent particles, without local fields or spin–orbit coupling. The free electrons' damping isn't calculated, but taken as 0.1 eV. The transitions between bands are smeared by 0.1 eV, and their lifetimes, which would smooth peaks and dips, are left out.", "A reflectance is a flat surface's at normal incidence, and the colour is that of its mirror reflection in daylight. They and ε are means over polarisations. The film is free-standing and has that mean ε, and the sunlight is AM1.5G. The sphere is far smaller than the wavelength, and a value for a range is a mean over photon energy. The dip is the lowest clear local minimum from 390 to 750 nm, and its place is only rough.", "r²SCAN puts the filled d bands of Ag too high, so any transitions from them begin too low, in a true metal by some tenths of an eV. r²SCAN misplaces the f levels of La, so the transitions from or to them are unreliable.", "The lowest plasmon is taken as the first energy at which ε₁ rises through zero with an ε₂ under 2, or under 5 if that zero is sharp. The strongest peak of energy loss can lie far higher. Over 8 eV ε₁ often grazes zero, so the plasmon can be many eV wide, and another zero could have counted. Its energy hasn't been tested against measurement."], "structure": {"cell": {"a": 3.804, "c": 11.31}, "sites": [["La", "1a", 0, 0, 0], ["La", "2g", 0, 0, 0.3414], ["Ag", "2h", 0.5, 0.5, 0.1702], ["Zn", "1d", 0.5, 0.5, 0.5]], "relaxed_in": "r²SCAN", "starting_structure": "a calculated one from the Alexandria database"}, "values": {"unscreened_plasma_energy_of_free_electrons_eV": 3.94, "least_unscreened_plasma_energy_over_polarisations_eV": 3.06, "polarisation_of_plasmon_and_onset": "across c", "lowest_plasmon_eV": 11.29, "interband_onset_eV": null, "reflectance_percent": {"450 nm": 52, "550 nm": 56, "633 nm": 55, "650 nm": 57}, "permittivity_at_633_nm": {"ε1": -4.5, "ε2": 14}, "dip_in_reflectance": {"wavelength_nm": 600, "reflectance_percent": 53}, "interband_ε2": {"0.5 eV": 79, "0.75 eV": 41, "1 eV": 28, "1.25 eV": 26, "1.5 eV": 21, "2 eV": 14, "3 eV": 7.2, "5 eV": 5.4}, "plasmonic_quality_−ε1/ε2_at_633_nm": 0.32, "colour_CIELAB": {"L*": 79, "a*": -4, "b*": 3, "C*": 5}, "sunlight_absorbed_by_an_opaque_piece_percent": 39, "daylight_through_a_10_nm_film_percent": 30, "width_of_hyperbolic_range_eV": 0.0, "absorption_of_a_small_sphere_in_water_um2_per_um3": {"400 to 700 nm": 25, "700 to 1350 nm": 6.0}, "mean_interband_ε2_from_800_to_2500_nm": 35}, "ground_state": {"method": "r²SCAN", "program": "dft", "energy_above_hull_meV_per_atom": 2, "magnetic_order": "none"}, "notes_on_the_results": {"notes": ["The free electrons' plasma energy is 3.94 eV (4.3 across c and 3.1 along c). The plasmon is given for light polarised across c, where the crystal conducts best. That polarisation's ε₁ first rises through zero at 4.86 eV, but with an ε₂ of 4.6 that is too damped to count as a plasmon. With such a loss a zero counts only if its width is under a fifth of its energy, and this one's width is 1.40 eV. The lowest zero that is sharp, or has little loss, is the plasmon at 11.29 eV.", "Up to 8 eV, the mean ε₂ of the transitions between bands has a local peak of 7.8 at 5.2 eV. For light polarised across c, the ε₂ of the transitions between bands is already over 1 at 0.3 eV, the lowest energy that is looked at, so no onset is given. A clear window, in which it stays under 1 just above the plasmon, is looked for only where the plasmon lies under 5 eV.", "At 633 nm, depending on the polarisation, it reflects 56% across c and 54% along c, a contrast of 2 points.", "Between 0.5 and 5 eV, a small sphere of it in water absorbs with its most prominent peak at 4.52 eV, where its cross-section for each volume is 72 μm² per μm³ and ε is −1.0 + 5.3i. The sphere's plasmon needs ε₁ near −3.5 and a small ε₂.", "From 3.83 eV to 4.00 eV, ε₁ is negative for one polarisation and positive for another, and that is the widest of several such stretches. But to count as hyperbolic it has to be larger in size than ε₂ in both, and no such range is 0.05 eV wide. Within that stretch it comes nearest at 3.95 eV, where ε is −0.16 + 6.8i across c and 0.15 + 6.8i along c."]}, "run_times": {"this_property": ["r²SCAN single point with independent-particle optics (6 atoms, 384 k-points, 192-point k-mesh for the optics, 125 bands, k·p interpolation between the k-points): 59 s on 4 vCPUs (AMD EPYC)."]}}